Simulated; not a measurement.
{"film": "amorphous In–Ga–Zn oxide (In:Ga:Zn = 3:1:2)", "defect": "one added H", "method": "Plane-wave PAW DFT in VASP 6.6.1, with the potentials In_d, Ga_d_GW, Zn, O and H, at 450 eV, in a periodic amorphous cell of about 72 metal atoms, made self-consistent at the one k-point (¼, ¼, ¼). Each run begins with a rough one in PBEsol, which in a charged cell gives a BRMIX warning, as it starts from neutral atoms. Every run is a single point at a structure that r²SCAN relaxed in our DFT code, in a cell that a learned potential had quenched. A defect's structure is a minimum from a search about one site. It needn't be the lowest there, nor its charge the stable one. The cell has one defect for about 100 O, and a uniform background cancels any charge. Its O are matched to the perfect film's by the least movement, which also names any vacant site, and a distance from the defect is from the nearest of that site and its H. r²SCAN and LAK are meta-GGAs, and HSE06 is a screened hybrid. A shift is a core electron's binding energy, as XPS sees it, less its element's mean in the perfect cell. An initial-state shift has no hole, and is that of the depth of r²SCAN's 1s level, for the metals too. A shift with the hole comes from the cost in total energy of taking an electron from one atom's O 1s, In 3d, Ga 2p or Zn 2p shell and out of the cell, while the valence electrons relax, without spin, and the atoms and the other core electrons are held. That cost less the 1s level's depth is set against its mean over eight O, or two atoms of that metal, drawn at random from the perfect cell, and the difference is added to the initial-state shift. A defect's cell is aligned with the perfect one on the levels of the half of the atoms that lie furthest from the defect. The atoms described are any hydroxyl's O, the nearest metal to any H on metal and, where electrons are trapped, the nearby metal or pair of metals whose spheres gain most s electrons in r²SCAN. Beside an H, those must also match the metals that hold the electrons in our DFT code. If that leaves no O or no metal, the most changed one is added, which is that within 4 Å whose 1s level the defect moves most, up or down. In, Ga and Zn count as bonded to O within 2.65, 2.35 and 2.5 Å, and to H within 2.45, 2.2 and 2.25, and H to O within 1.3.", "film's_making": "The film is modelled by 7 cubic, periodic and stoichiometric cells of 168 atoms, with no surface and no hydrogen of their own. A learned potential cooled each from a melt, at 10 K/ps from 1,900 to 700 K, at no pressure. 1 more of this film's cells was dropped for beginning to crystallise. r²SCAN relaxed the cells to zero pressure, though a cube keeps a shear stress of about 1 GPa, and aged them: it put a vacancy (neutral, and +2) or a proton at each O, or a hydride beside each metal atom, relaxed, undid that and relaxed again, and kept any form that was over 0.04 eV lower with no O–O or metal–metal bond. A wider search can still find lower ones. A sputtered or ALD film isn't made so, and its structure may differ.", "known_errors": "An initial-state shift can have the wrong sign beside a defect: in our first 450 or so defects, r²SCAN's hole added 0.4 to 1.0 eV at a hydroxyl, and took 0.3 to 1.0 eV from a metal with trapped electrons, 0.2 ± 0.1 from a hydride's metal and 0.1 ± 0.2 from an O beside a vacancy. Beside a charged defect that was alone, with no free carriers, the shifts would be roughly 0.2 eV higher for each positive charge and lower for each negative one, which can be 100% of them, and that isn't added. The few drawn atoms leave the zero of the shifts with a hole unsure by about 0.04 eV, or 8% of a shift of 0.5 eV. In five defects' cells, a cutoff of 600 eV or four k-points moved r²SCAN's shifts by at most 0.01 eV, or 2% of their mean size. Between gases, such shifts were within about 5% of those of PySCF with all electrons, though each metal had only two or three gases. No larger cell was tried, and no second code has repeated a film.", "lab_check": "Against hydroxyls' measured O 1s shifts in eight crystalline hydroxides and oxyhydroxides, r²SCAN's were 14% (0.16 eV) off on average, mostly too small, which passes our bar of 25%. LAK's and HSE06's were 12% off. In amorphous InGaZnO₄, ZnGa₂O₄ and ZnAl₂O₄, seven separations of O 1s from a metal's line, less the same in that metal's own oxide, were 92% (0.23 eV) off in r²SCAN, which misses that bar, though the sources themselves scatter by 0.1 to 0.3 eV. The shifts of metal–metal bonds in GaSe and InSe had the right sign and were 33% too small, but are too few for a test. No shift at a vacancy or a hydride was checked.", "series": "XPS shifts: added H atoms in amorphous In–Ga–Zn oxide (In:Ga:Zn = 3:1:2)", "cell": {"name": "cell 7, site 147", "atoms_with_no_defect": "In36 Ga12 Zn24 O96", "side_Å": 12.89, "film's_density_g/cm³": 6.19}, "charge": "+1", "hydrogen_is": "a hydroxyl", "atoms_within_4_Å_of_the_defect_or_described_below,_by_their_numbers_in_this_cell,_xyz_in_Å": "H 168: 0.00 0.00 0.00; O 114: 0.79 0.15 -0.56; O 136: -1.27 -1.23 0.98; Zn 71: 0.08 -0.89 2.34; In 23: 0.27 -1.49 -2.02; O 149: 1.56 -1.81 1.35; In 5: 0.34 1.63 -2.22; O 151: -1.12 -0.07 -2.57; O 131: -2.04 1.57 1.19; In 28: 2.51 0.64 1.19; Ga 44: -2.82 -0.21 0.82; O 94: 1.22 0.76 2.81; O 110: 1.45 2.80 0.60; O 137: -1.07 2.85 -1.23; O 147: -0.54 -3.11 -1.04; In 19: -0.61 3.31 0.91; O 78: 1.72 -0.45 -3.17; Zn 54: -2.83 2.32 -0.63; Zn 60: 3.22 0.08 -1.95; In 26: 1.00 -3.60 0.45; O 101: -3.68 0.54 -0.77; O 140: 2.55 1.96 -2.10; In 6: -2.09 -3.24 0.59; O 141: 3.91 0.15 -0.17; Zn 66: -3.10 -0.28 -2.44", "atoms": [{"line": "O 1s of atom 114", "is": "a hydroxyl's O", "neighbours_(and_how_many_O_each_metal_has)": "In at 2.25 Å (5 O), In at 2.27 Å (5 O), In at 2.51 Å (7 O); H at 0.979 Å", "from_the_defect_Å": 0.98, "in_the_perfect_film": "In at 2.13 Å (5 O), In at 2.17 Å (5 O), Zn at 2.20 Å (5 O), In at 2.22 Å (5 O)", "moved_from_there_Å": 0.36, "initial-state_shift_in_r²SCAN_eV": 0.95, "of_which_the_change_from_the_perfect_film_eV": 1.15, "shift_with_the_hole_eV": {"r²SCAN": 1.47, "LAK": 1.63, "HSE06": 1.5}}, {"line": "In 3d of atom 23", "is": "the most changed metal within 4 Å", "neighbours": "O at 2.06, 2.06, 2.11, 2.22 and 2.25 Å; nearest metal Zn at 3.11 Å", "from_the_defect_Å": 2.53, "in_the_perfect_film": "O at 2.07, 2.08, 2.13, 2.18 and 2.28 Å; nearest metal In at 3.04 Å", "moved_from_there_Å": 0.16, "initial-state_shift_in_r²SCAN_eV": 0.61, "of_which_the_change_from_the_perfect_film_eV": 0.21, "shift_with_the_hole_eV": {"r²SCAN": 0.58, "LAK": 0.61, "HSE06": 0.63}}], "other_atoms_within_4_Å": {"columns": "the atom (and its neighbours), its distance from the defect in Å, its initial-state shift in r²SCAN, and the change in that from the perfect film, in eV", "rows": ["O 136 (InGaZn) 2.03 -0.07 0.21", "Zn 71 (4 O) 2.51 0.05 0.16", "O 149 (In3Zn, was In2Zn) 2.74 0.12 0.07", "In 5 (5 O) 2.78 0.79 0.13", "O 151 (In2Zn2) 2.80 0.05 0.10", "O 131 (InGa2Zn) 2.83 -0.03 0.09", "In 28 (7 O, was 5 O) 2.85 0.37 0.17", "Ga 44 (5 O) 2.95 0.11 0.04", "O 94 (In2Zn2) 3.16 0.13 -0.01", "O 110 (In4) 3.21 0.33 -0.06", "O 137 (In3Zn) 3.29 0.26 0.04", "O 147 (In3Ga) 3.32 0.80 0.11", "In 19 (6 O) 3.48 0.09 -0.01", "O 78 (In3Zn) 3.63 0.20 0.34", "Zn 54 (4 O) 3.72 0.19 0.04", "Zn 60 (5 O) 3.77 0.01 0.17", "In 26 (5 O) 3.77 0.29 0.04", "O 101 (GaZn3) 3.80 0.48 0.04", "O 140 (In3Zn) 3.84 0.04 0.15", "In 6 (6 O) 3.90 -0.01 0.14", "O 141 (InZn2) 3.92 -0.20 0.10", "Zn 66 (4 O) 3.96 -0.18 0.04"]}, "initial-state_shifts_in_r²SCAN_of_the_cell's_95_O_other_than_a_hydroxyl's": {"mean_change_from_the_perfect_film_of_the_12_within_4_Å_eV": 0.1, "greatest_eV": {"here": 0.89, "at_the_same_sites_in_the_perfect_film": 0.93}, "number_over_+0.8_eV": {"here": 2, "at_the_same_sites_in_the_perfect_film": 1}}, "rough_addition_to_the_shifts_beside_the_defect_if_it_were_alone,_with_no_background_or_free_carriers,_as_a_point_charge_in_the_film's_calculated_static_permittivity_eV": 0.19, "mean_seconds_for_one_hole_on_16_vCPUs,_with_the_last_two_starting_from_r²SCAN's_orbitals": {"the start in PBEsol": 244, "r²SCAN": 414, "LAK": 570, "HSE06": 3046}, "run_times": ["r²SCAN ground state, with core levels and field gradients, in VASP, 2 runs (168 to 169 atoms): 721 to 762 s each on 16 vCPUs (AMD EPYC).", "single points with a core hole in r²SCAN, then LAK, then HSE06, in VASP, 2 runs (169 atoms): 3,596 to 4,957 s each on 16 vCPUs (AMD EPYC).", "LAK ground state, with core levels and field gradients, in VASP (169 atoms): 998 s on 16 vCPUs (AMD EPYC).", "HSE06 ground state, with core levels and field gradients, in VASP (169 atoms): 2,970 s on 16 vCPUs (AMD EPYC)."]}